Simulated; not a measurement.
{"formula": "MnCoAl2", "space_group": "I4/mmm", "property": "relaxed structure and formation energy", "method": {"name": "r²SCAN", "program": "dft", "known_error": "On magnetic metals in our tests, it missed measured formation enthalpies by 0.08 eV per atom and volumes by 2% on average. Its competing phases and elements may have used any of our builds. Put on one zero, their energies agreed within 0.13 meV per atom in nine of ten, but about one magnetic run in fifty ended in another state."}, "notes": ["A learned potential took the relaxation's first steps, and DFT finished it. No distortion of lower symmetry was looked for, except any that an order of spins or orbitals brings, so the crystal may be unstable against one.", "The hull is built from a list of measured and predicted phases of these elements, in the same method. Most of those were relaxed by a learned potential and then loosely by DFT, which in a few left the potential's cell as it was.", "In our tests the cohesive energies of 22 transition metals missed by 0.4 eV per atom on average, and a compound carries its elements' errors in proportion.", "The states at the Fermi level are averaged over about 0.1 eV.", "The formation energy is relative to antiferromagnetic δ-Mn (lower in r²SCAN than its usual form), ferromagnetic fcc Co (lower in r²SCAN than its usual form) and fcc Al.", "r²SCAN puts the magnetic metals Cr, Fe and Co too low in energy beside many of their compounds, so one that has been made can seem unstable, most of all where that element is among its competing phases. In our tests, the formation energies of CoSb, Co₂P, Zr₂Co, HfCo₂, FeGe, FeSi and Cr₃Si lay about 0.1 to 0.2 eV per atom above measured ones, but those of Pt's alloys with Cr or Fe (CrPt₃, FePt, FePt₃ and Fe₃Pt) lay about as far below.", "r²SCAN can give a metal moments that are too large, or that the real one lacks, and can choose the wrong order."], "caution": "Some of these results are doubtful; see the notes after them.", "values": {"formation_energy_eV_per_atom": -0.351, "energy_above_hull_meV_per_atom": 80, "cohesive_energy_eV_per_atom": 4.14, "band_gap_eV": 0.0, "states_at_fermi_level_per_eV_per_atom": 0.4, "unenhanced_sommerfeld_coefficient_mJ_per_K2_per_mol_of_atoms": 0.94, "density_g_per_cm3": 5.56, "volume_Å3_per_atom": 12.54, "magnetic_order": "antiferromagnetic", "kind_of_order_is_decided_in_this_method": false, "net_moment_μB_per_formula_unit": 0.0, "dimensions_of_bonding": 3, "is_polar": false, "nearest_neighbours_Å": {"Co–Al": 2.55, "Mn–Al": 2.55}, "neighbours": {"Mn": "8 Al at 2.55 Å and 4 Co at 2.79 Å [cuboctahedron]", "Co": "8 Al at 2.55 Å and 4 Mn at 2.79 Å [cuboctahedron]", "Al": "4 Mn at 2.55 Å, 4 Co at 2.55 Å and 4 Al at 2.79 Å [cuboctahedron]"}, "shortest_distances_of_other_pairs_Å": {"Mn–Mn": 3.94, "Co–Co": 3.94}, "lowest_mixture_of_other_formulas": [{"formula": "CoAl", "space_group": "Pm-3m", "share_of_atoms": 0.5, "formation_energy_eV_per_atom": -0.537, "structure_is_from": "the Materials Project"}, {"formula": "MnAl", "space_group": "P4/mmm", "share_of_atoms": 0.5, "formation_energy_eV_per_atom": -0.324, "structure_is_from": "the Materials Project"}], "energy_above_that_mixture_meV_per_atom": 80}, "structure": {"cell": {"a": 3.939, "c": 6.465}, "sites": [["Mn", "2a", 0, 0, 0], ["Co", "2b", 0, 0, 0.5], ["Al", "4d", 0, 0.5, 0.25]], "relaxed_in": "r²SCAN", "before_relaxation": {"source": "a calculated one from the Alexandria database", "space_group": "Fm-3m", "cell": {"a": 5.796}, "sites": [["Mn", "4a", 0, 0, 0], ["Co", "4b", 0.5, 0.5, 0.5], ["Al", "8c", 0.25, 0.25, 0.25]]}}, "notes_on_the_results": {"notes": ["The crystal's relaxation began in space group Fm-3m with 4 atoms in the primitive cell, and didn't keep that symmetry.", "Another structure of this formula, one from the Materials Project in space group P4/mmm, lies 59 meV per atom below the crystal. That structure has a formation energy of −0.410 eV per atom and 12.3 Å³ per atom, and is listed with 4 atoms in its primitive cell. On its own mesh of k-points, that structure's gap is zero in r²SCAN.", "The magnetic order is undecided, since the lowest states are too close to rank with confidence.", "Against the structure on which the magnetic orders were first compared, the lowest one's relaxation strains the crystal by up to 9.2%."]}, "run_times": {"relaxation_and_ground_state": ["The learned potential PET-OMat, first guess at the structure, which DFT may not use (4 atoms): 7 s on 4 vCPUs (Intel Xeon).", "r²SCAN single point, 9 runs (spin-polarised): from 6 s (4 atoms, 6×6×6 k-mesh) to 17 s (8 atoms, 864 k-points) on 4 vCPUs (AMD EPYC), summing to 91 s.", "r²SCAN single point, 5 runs (spin-polarised): from 9 s to 12 s (both of those: 16 atoms, 256 k-points, light settings) on 16 vCPUs (AMD EPYC), summing to 50 s.", "r²SCAN relaxation (4 atoms, 9×9×9 k-mesh, spin-polarised, 5 steps): 8 s on 4 vCPUs (AMD EPYC).", "r²SCAN relaxation, 8 runs (spin-polarised): from 6 s (8 atoms, 384 k-points, 2 steps) to 13 s (8 atoms, 392 k-points, 10 steps) on 16 vCPUs (AMD EPYC), summing to 81 s.", "r²SCAN single point with band energies (8 atoms, 2,048 k-points, bands at 209 k-points, spin-polarised): 13 s on 16 vCPUs (AMD EPYC).", "Together these used 45 vCPU-minutes."]}}